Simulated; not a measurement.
{"formula": "TaNbSe4", "space_group": "P-6m2", "property": "electric field gradients and quadrupole couplings", "method": {"name": "r²SCAN+rVV10", "program": "dft", "known_error": "In our tests on 74 crystals, none a known magnet or with a U, 83 quadrupole couplings lay typically 10% from the measured ones, but small ones can be far off, and in four salts with nearly degenerate d orbitals Fe's Mössbauer splittings were mostly 1.6 to 3 times too large."}, "notes": ["The gradients are for atoms at rest. Vzz is the tensor's principal value of largest size. A coupling is the size of eQVzz/h, for the isotope's tabulated quadrupole moment Q (Stone, IAEA, INDC(NDS)-0833, 2021). A site's number counts its element's sites in the structure's order.", "Spin–orbit coupling is left out, which can move the gradients at and beside Ta. In our tests it moved some heavy elements' by next to nothing, and Bi's in Bi₂Se₃ by over half.", "The gradients are those of the magnetic state, whose order, uneven filling of the orbitals or slight distortion can give a site a gradient or an asymmetry that the structure's symmetry forbids. Where it makes a site's atoms differ, the largest is given. An NQR line leaves out the hyperfine field of that order, which would split it.", "The remaining notes are on the crystal's structure and ground state.", "r²SCAN+rVV10 can give a metal moments that are too large, or that the real one lacks, and can choose the wrong order."], "caution": "Some of these results are doubtful; see the notes after them.", "values": {"sites": {"Ta": {"Vzz_1e21_V_per_m2": -17.9, "asymmetry": 0.0, "isotope": "181Ta", "quadrupole_coupling_size_MHz": 1370, "highest_NQR_line_MHz": 294}, "Nb": {"Vzz_1e21_V_per_m2": -7.95, "asymmetry": 0.0, "Vzz_axis": "along c", "isotope": "93Nb", "quadrupole_coupling_size_MHz": 61.5, "highest_NQR_line_MHz": 10.3}, "Se1": {"Vzz_1e21_V_per_m2": -6.23, "asymmetry": 0.0}, "Se2": {"Vzz_1e21_V_per_m2": -5.96, "asymmetry": 0.0}}}, "structure": {"cell": {"a": 3.462, "c": 13.014}, "sites": [["Ta", "1a", 0, 0, 0], ["Nb", "1d", "1/3", "2/3", 0.5], ["Se", "2g", 0, 0, 0.3715], ["Se", "2h", "1/3", "2/3", 0.1278]], "relaxed_in": "r²SCAN+rVV10", "starting_structure": "a calculated one from the Open Quantum Materials Database"}, "ground_state": {"method": "r²SCAN+rVV10", "program": "dft", "energy_above_hull_meV_per_atom": 2, "magnetic_order": "ferromagnetic", "kind_of_order_is_decided_in_this_method": false}, "notes_on_the_results": {"notes": ["By Löwdin's projections, Nb's d orbitals hold 4.07 electrons, and dxy + dx²−y² − (dxz + dyz)/2 − dz² is −0.02, with z along the axis of Vzz. These counts move charge from anions to cations, so they compare only between sites with like neighbours, and to about 0.03 electron. A positive imbalance makes Vzz more positive, but uneven p orbitals, which aren't counted, often outweigh it.", "At Ta, Se1 and Se2, a coarser mesh of k-points may change the gradient by up to a quarter, or by 0.04 × 10²¹ V/m² where it is small.", "The remaining notes are on the crystal's structure and ground state.", "The magnetic order is undecided, since the lowest states are too close to rank with confidence."]}, "run_times": {"this_property": ["r²SCAN+rVV10 single point with electric field gradients, 2 runs (6 atoms, spin-polarised): 42 s (1,620 k-points) and 68 s (4,032 k-points) on 16 vCPUs (AMD EPYC).", "r²SCAN+rVV10 single point (6 atoms, 784 k-points, spin-polarised): 1.9 min on 4 vCPUs (AMD EPYC).", "Together these used 37 vCPU-minutes."]}}